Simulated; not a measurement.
{"formula": "Sr3Mg2Al9", "space_group": "Immm", "property": "relaxed structure and formation energy", "method": {"name": "r²SCAN", "program": "dft", "known_error": "On alloys and other crystals with few anions or none in our tests, it missed measured formation enthalpies by 0.05 eV per atom and volumes by 1.5% on average. Its competing phases and elements may have used any of our builds. Put on one zero, their energies agreed within 0.13 meV per atom in nine of ten, but about one magnetic run in fifty ended in another state."}, "notes": ["A learned potential took the relaxation's first steps, and DFT finished it. No distortion of lower symmetry was looked for, except any that an order of spins or orbitals brings, so the crystal may be unstable against one.", "The hull is built from a list of measured and predicted phases of these elements, in the same method. Most of those were relaxed by a learned potential and then loosely by DFT, which in a few left the potential's cell as it was.", "The states at the Fermi level are averaged over about 0.1 eV.", "A label such as Sr1 counts that element's sites, in the structure's order.", "The formation energy is relative to fcc Sr (ferromagnetic in r²SCAN, unlike the real metal; the moments lower that metal by about 8 meV per Sr atom), hcp Mg and fcc Al.", "Our list of phases has no other structure of this formula, so none was compared."], "structure": {"cell": {"a": 4.599, "b": 10.065, "c": 13.825}, "sites": [["Sr", "2a", 0, 0, 0], ["Sr", "4i", 0, 0, 0.3015], ["Mg", "4h", 0, 0.1923, 0.5], ["Al", "2d", 0.5, 0, 0.5], ["Al", "8l", 0, 0.2769, 0.1464], ["Al", "8l", 0, 0.3647, 0.337]], "relaxed_in": "r²SCAN", "before_relaxation": {"source": "a calculated one from the Alexandria database", "space_group": "Immm", "cell": {"a": 4.606, "b": 10.085, "c": 13.871}, "sites": [["Sr", "2a", 0, 0, 0], ["Sr", "4i", 0, 0, 0.3017], ["Mg", "4h", 0, 0.1944, 0.5], ["Al", "2d", 0.5, 0, 0.5], ["Al", "8l", 0, 0.2771, 0.1436], ["Al", "8l", 0, 0.3643, 0.3357]]}}, "values": {"formation_energy_eV_per_atom": -0.207, "energy_above_hull_meV_per_atom": 36, "cohesive_energy_eV_per_atom": 3.14, "band_gap_eV": 0.0, "states_at_fermi_level_per_eV_per_atom": 0.37, "unenhanced_sommerfeld_coefficient_mJ_per_K2_per_mol_of_atoms": 0.86, "density_g_per_cm3": 2.88, "volume_Å3_per_atom": 22.85, "magnetic_order": "none", "dimensions_of_bonding": 3, "is_polar": false, "nearest_neighbours_Å": {"Al–Al": 2.71, "Mg–Al": 2.84, "Sr–Al": 3.29}, "neighbours": {"Sr1": "12 Al (4 at 3.44 and 8 at 3.50 Å) and 4 Mg at 3.86 Å", "Sr2": "14 Al at 3.29 to 3.70 Å and 2 Mg at 3.36 Å", "Mg": "8 Al (2 at 2.84, 2 at 3.01 and 4 at 3.08 Å), 4 Sr (2 at 3.36 and 2 at 3.86 Å) and 1 Mg at 3.87 Å", "Al1": "4 Mg at 3.01 Å, 4 Al at 3.02 Å and 4 Sr at 3.58 Å [cuboctahedron]", "Al2": "4 Al (2 at 2.71, 1 at 2.78 and 1 at 3.02 Å), 2 Mg at 3.08 Å and 4 Sr (2 at 3.29, 1 at 3.44 and 1 at 3.52 Å)", "Al3": "4 Al (2 at 2.71, 1 at 2.72 and 1 at 2.78 Å), 1 Mg at 2.84 Å and 5 Sr (2 at 3.29, 2 at 3.50 and 1 at 3.70 Å)"}, "lowest_mixture_of_other_formulas": [{"formula": "SrMgAl3", "space_group": "I-4m2", "share_of_atoms": 0.536, "formation_energy_eV_per_atom": -0.228, "structure_is_by_analogy": true}, {"formula": "Sr2MgAl7", "space_group": "P-4m2", "share_of_atoms": 0.357, "formation_energy_eV_per_atom": -0.247, "structure_is_from": "OQMD"}, {"formula": "SrAl2", "space_group": "Imma", "share_of_atoms": 0.107, "formation_energy_eV_per_atom": -0.3, "structure_is_from": "the Materials Project"}], "energy_above_that_mixture_meV_per_atom": 36}, "notes_on_the_results": {"notes": ["The relaxed crystal is itself among the listed phases, one from Alexandria.", "No moments survive from a start with parallel spins."]}, "run_times": {"relaxation_and_ground_state": ["The learned potential PET-MAD, first guess at the structure, which DFT may not use (14 atoms): 12 s on 4 vCPUs (AMD EPYC).", "r²SCAN single point, 3 runs (14 atoms): from 10 s (96 k-points, light settings) to 18 s (45 k-points, spin-polarised) on 4 vCPUs (AMD EPYC), summing to 44 s.", "r²SCAN single point (14 atoms, 288 k-points): 11 s on 16 vCPUs (AMD EPYC).", "r²SCAN relaxation, 2 runs (14 atoms): 8 s (135 k-points, 5 steps) and 9 s (288 k-points, 4 steps) on 16 vCPUs (AMD EPYC).", "r²SCAN single point with band energies (14 atoms, 135 k-points, bands at 148 k-points): 13 s on 16 vCPUs (AMD EPYC).", "Together these used 15 vCPU-minutes."]}}